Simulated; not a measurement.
{"formula": "Yb2Ni12P7", "space_group": "P-6", "property": "sound speeds, the Debye temperature, and rough estimates of the thermal conductivity", "method": {"name": "Christoffel's equation for sound, starting from the crystal as relaxed in r²SCAN+D3", "program": "dft", "run_in": "r²SCAN+D3", "by_quantity": ["Debye temperature, longitudinal speed of sound, transverse speed of sound: r²SCAN+D3, from the elastic constants"], "in_general": "The elastic constants, from strained cells in the ground state's own method, give the speeds and the Debye temperature. Cahill's model gives the conductivity of a glass, and Slack's formula a rough one for the crystal, with no scattering calculated and the anharmonicity guessed from Poisson's ratio. In our test on 51 measured crystals, with r²SCAN's elastic constants, Slack's was typically off by a factor of 2.6, either way. The ground state's own program gives the stresses. Our own scripts fit the elastic constants to them, and apply the published formulas."}, "values": {"longitudinal_sound_speed_of_a_polycrystal_in_km/s": 5.82, "shear_sound_speed_of_a_polycrystal_in_km/s": 2.96, "Debye_mean_of_the_sound_speeds_in_km/s": 3.31, "highest_sound_speed_in_any_direction_in_km/s": 6.03, "lowest_sound_speed_in_any_direction_in_km/s": 2.79, "acoustic_impedance_of_a_polycrystal_in_MRayl": 49.2, "Debye_temperature_from_the_elastic_constants_in_K": 432, "least_lattice_thermal_conductivity_at_300_K_by_Cahill's_model_in_W/(m_K)": 1.08, "lattice_thermal_conductivity_at_300_K_by_Slack's_formula_in_W/(m_K)": null}, "structure": {"cell": {"a": 8.937, "c": 3.603}, "sites": [["Yb", "1a", 0, 0, 0], ["Yb", "1d", "1/3", "2/3", 0.5], ["Ni", "3j", 0.0986, 0.3918, 0], ["Ni", "3j", 0.3923, 0.2132, 0], ["Ni", "3k", 0.0483, 0.7636, 0.5], ["Ni", "3k", 0.5439, 0.1179, 0.5], ["P", "1e", "2/3", "1/3", 0], ["P", "3j", 0.0769, 0.6281, 0], ["P", "3k", 0.2597, 0.0394, 0.5]], "relaxed_in": "r²SCAN+D3", "starting_structure": "a calculated one from the Materials Project"}, "notes_on_the_results": {"notes": ["Sound, from the elastic constants by the DFT code's r²SCAN+D3: in a polycrystal 5.82 km/s lengthwise and 2.96 in shear, from a bulk modulus of 188 GPa, a shear modulus of 73.9 GPa and a density of 8.44 g/cm³. Its acoustic impedance is 49.2 MRayl.", "The three waves' speeds in km/s are 6.03, 3.13 and 2.79 along a; 5.60, 2.79 and 2.79 along c. Over all directions they range from 2.79 to 6.03.", "Debye temperature: 432 K, from a mean speed of 3.31 km/s, which is over the single crystal's directions and weights the slowest waves most.", "Cahill's model gives 1.08 W/(m K) at 300 K for the conductivity that its lattice would have as a glass, which is roughly the least that it could have.", "In r²SCAN+D3 it is a metal, whose electrons carry and scatter heat, so Slack's estimate is left out."]}, "run_times": {"this_calculation": ["r²SCAN+D3 relaxation in a fixed cell for the elastic constants, 4 runs (21 atoms, 1,216 k-points, 5 steps): 9.6 to 47 min each on 16 vCPUs, summing to 1.9 h."]}}